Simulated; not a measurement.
{"formula": "Rb2UI2Cl4", "space_group": "I4/mmm", "property": "band gap", "method": {"name": "HSE06, without phonons or spin–orbit coupling", "program": "dft", "known_error": "We have no test on such magnets, and in our tests on four magnetic dioxides of actinides HSE06 missed the measured gap by 0.3 eV on average."}, "notes": ["The least direct gap is taken within one spin.", "HSE06's band edges were sought on its k-mesh, at points where the ground state's bands lie at or near their edges, and where its own levels pointed to a narrower gap. So a place that symmetry doesn't fix is usually taken from those bands, and is only rough.", "Spin–orbit coupling, which is left out, splits a partly filled f shell, and may change this gap markedly.", "Coordinates of k are in the reciprocal axes of the conventional cell.", "The remaining notes are on the crystal's structure and ground state.", "The ground state's moments on uranium are the spins alone, without the orbital moments that spin–orbit coupling brings. The real moments on uranium, and their order, may be quite different, or they may vanish.", "r²SCAN+U can choose the wrong magnetic order, or give one to a crystal that really has none."], "caution": "Some of these results are doubtful; see the notes after them.", "values": {"band_gap_eV": 3.13, "gap_type": "indirect, but nearly direct", "valence_top_at": "Γ", "conduction_bottom_at": "near k = (0.5, 0.5, 0.5)", "least_direct_gap_eV": 3.15, "least_direct_gap_at": "Γ", "band_gap_with_spin_orbit_eV": null, "sizes_of_the_largest_moments_within_atomic_spheres_μB": {"U": 1.86}}, "structure": {"cell": {"a": 7.665, "c": 11.626}, "sites": [["Rb", "4d", 0, 0.5, 0.25], ["U", "2a", 0, 0, 0], ["I", "4e", 0, 0, 0.264], ["Cl", "8h", 0.2398, 0.2398, 0]], "relaxed_in": "r²SCAN+U (U = 1 eV on uranium)", "starting_structure": "a calculated one from the Alexandria database"}, "ground_state": {"method": "r²SCAN+U", "program": "dft", "energy_above_hull_meV_per_atom": 15, "band_gap_eV": 1.8, "band_gap_with_spin_orbit_eV": 1.67, "magnetic_order": "ferromagnetic", "kind_of_order_is_decided_in_this_method": false}, "notes_on_the_results": {"notes": ["Both edges belong to the majority spin.", "HSE06's state is the lower of two that were found with the d or f orbitals filled differently, by 97 meV per atom.", "HSE06 with spin–orbit coupling isn't set up here for magnets. The change that the coupling makes in r²SCAN+U would leave a gap of 2.99 eV, but what it does to this partly filled shell there needn't hold in HSE06.", "The remaining notes are on the crystal's structure and ground state.", "The magnetic order is undecided, since the lowest states are too close to rank with confidence. The spins lie 7.7 Å or more apart and hardly couple, so they would be paramagnetic at all but the lowest temperatures."]}, "run_times": {"this_property": ["HSE06 single point with band energies, 2 runs (9 atoms, 3×3×3 k-mesh, bands at 4 k-points, spin-polarised): 2.0 to 4.6 min each on 16 vCPUs.", "PBEsol+U single point, 6 runs (9 atoms, 2×2×2 k-mesh, spin-polarised): 12 to 61 s each on 4 vCPUs (Intel Xeon), summing to 5.0 min.", "PBEsol+U search for the lowest filling of the orbitals (9 atoms, 2×2×2 k-mesh, spin-polarised, light settings): 3.1 min on 4 vCPUs (Intel Xeon).", "Together these used 2.3 vCPU-hours."]}}